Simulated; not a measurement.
{"formula": "InGa7Sb8", "space_group": "F-43m", "property": "electric field gradients and quadrupole couplings", "method": {"name": "r²SCAN+rVV10", "program": "dft", "known_error": "In our tests on 74 crystals, 83 quadrupole couplings of various elements lay typically 10% from the measured ones, and within 25% four times in five, though small ones can be far off."}, "notes": ["The gradients are for atoms at rest. Vzz is the tensor's principal value of largest size. A coupling is the size of eQVzz/h, for the isotope's tabulated quadrupole moment Q (Stone, IAEA, INDC(NDS)-0833, 2021). A site's number counts its element's sites in the structure's order.", "Spin–orbit coupling is left out, which can move the gradients at and beside In and Sb. In our tests it moved some heavy elements' by next to nothing, and Bi's in Bi₂Se₃ by over half.", "The remaining notes are on the crystal's structure and ground state.", "With spin–orbit coupling a gap in r²SCAN+rVV10 is usually too narrow, so it needn't be nearer the real one than the gap without."], "caution": "The crystal's structure or ground state is in some doubt; see the notes after the results.", "structure": {"cell": {"a": 12.317}, "sites": [["In", "4a", 0, 0, 0], ["Ga", "4b", 0.5, 0.5, 0.5], ["Ga", "24g", 0.0002, 0.25, 0.25], ["Sb", "16e", 0.375, 0.375, 0.375], ["Sb", "16e", 0.8707, 0.8707, 0.8707]], "relaxed_in": "r²SCAN+rVV10", "starting_structure": "an ordered model of a disordered alloy, made by putting other elements into a structure from the Materials Project or the Crystallography Open Database and relaxing it with the learned potential PET-OMat"}, "values": {"sites": {"In": {"Vzz_1e21_V_per_m2": 0.0}, "Ga1": {"Vzz_1e21_V_per_m2": 0.0}, "Ga2": {"Vzz_1e21_V_per_m2": 0.56, "asymmetry": 0.28, "isotope": "69Ga", "quadrupole_coupling_size_MHz": 2.3, "highest_NQR_line_MHz": 1.17}, "Sb1": {"Vzz_1e21_V_per_m2": -0.034, "asymmetry": 0.0, "Vzz_axis": "along ⟨111⟩ (towards a neighbouring Ga)", "isotope": "121Sb", "quadrupole_coupling_size_MHz": 0.446, "highest_NQR_line_MHz": 0.134}, "Sb2": {"Vzz_1e21_V_per_m2": -4.11, "asymmetry": 0.0, "Vzz_axis": "along ⟨111⟩ (towards a neighbouring In)", "isotope": "121Sb", "quadrupole_coupling_size_MHz": 54.0, "highest_NQR_line_MHz": 16.2}}}, "ground_state": {"method": "r²SCAN+rVV10", "program": "dft", "energy_above_hull_meV_per_atom": 10, "magnetic_order": "none"}, "notes_on_the_results": {"notes": ["By Löwdin's projections, Sb1's p orbital along the axis of Vzz holds 1.11 electrons, and the two across it 1.11 each on average; Sb2's p orbital along the axis of Vzz holds 1.17 electrons, and the two across it 1.12 each on average. These counts move charge from anions to cations, so they compare only between sites with like neighbours, and to about 0.03 electron. In our tests an imbalance of under 0.2 electron followed the gradient poorly.", "The remaining notes are on the crystal's structure and ground state.", "In r²SCAN+rVV10, a gap as narrow as this crystal's is often half the real one, or less."]}, "run_times": {"this_property": ["r²SCAN+rVV10 single point with electric field gradients (16 atoms, 5×5×5 k-mesh): 17 s on 4 vCPUs (AMD EPYC).", "r²SCAN+rVV10 single point (16 atoms, 5×5×5 k-mesh): 55 s on 4 vCPUs (Intel Xeon).", "Together these used 4.8 vCPU-minutes."]}}